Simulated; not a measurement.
{"formula": "Y2O3", "space_group": "Ia-3", "property": "point defect", "of": {"defect": "interstitial Al"}, "method": {"name": "HSE06 supercell at one k-point, with the atoms relaxed from where r²SCAN left them after a search in PBEsol, and corrected for its size, with r²SCAN's changes of energy in a larger supercell of 160 atoms", "program": "VASP 6.6.1, with our DFT code for the band gap and the permittivities, and pydefect 0.10.1 for the correction", "known_error": "This sort of defect wasn't checked systematically, but donors' levels deeper than 0.1 eV were 0.3 eV from measured ones on average, and anion vacancies' 0.5 eV; those tests had no larger supercell and no relaxation in the hybrid. This method failed a later check on impurities of many sorts, though it would have passed without the cases in Ge. It missed 11 of 52 measured levels, and we allowed at most a fifth. With each missed one put at a band edge, it was off by 17% of the gap on average, and a guess of mid-gap by 24%. That leaves out 54 more, which it hadn't settled or hadn't been run for. Of the 33 in hosts other than Ge it missed 2, and was off by 9%, against that guess's 24%."}, "notes": ["Each charge's spin was chosen at a k-point that splits degenerate levels, and in PBEsol unless another came close there, so a higher one may be the true one. Only its likeliest places were calculated, so a lower one may have been missed. Only the nearest neighbours are listed, so longer bonds may be left out.", "The remaining notes are on the crystal's structure and ground state.", "The gap in r²SCAN is typically 20 to 30% too narrow, by our tests."], "caution": "Some of these results are doubtful; see the notes after them.", "values": {"host_band_gap_eV": 5.65, "stable_charges": [3, 2, 1, 0, -1], "transition_levels": [{"charges": "+3/+2", "above_valence_band_eV": 4.25, "below_conduction_band_eV": 1.4}, {"charges": "+2/+1", "above_valence_band_eV": 4.73, "below_conduction_band_eV": 0.92}, {"charges": "+1/0", "above_valence_band_eV": 4.78, "below_conduction_band_eV": 0.88}, {"charges": "0/-1", "above_valence_band_eV": 5.07, "below_conduction_band_eV": 0.58}], "capture_of_a_carrier": {"charge_before": 2, "captures": "hole", "zero_phonon_line_eV": 4.25, "relaxation_energy_eV": 1.1, "mean_phonon_energy_meV": 52, "huang_rhys_factor": 21.1, "classical_barrier_to_nonradiative_capture_eV": 2.27, "emission_peak_if_radiative_eV": 3.15, "emission_width_at_300_K_eV": 0.64}}, "structure": {"cell": {"a": 10.61}, "sites": [["Y", "8a", 0, 0, 0], ["Y", "24d", 0.2826, 0, 0.25], ["O", "48e", 0.0983, 0.1408, 0.6299]], "relaxed_in": "r²SCAN", "starting_structure": "a measured one from the Crystallography Open Database"}, "ground_state": {"method": "r²SCAN", "program": "our DFT code", "energy_above_hull_meV_per_atom": 0, "magnetic_order": "none"}, "notes_on_the_results": {"notes": ["Charges from +3 to −1 were calculated, in a supercell of 80 atoms whose images lie 10.6 Å apart. There, at one mean-value k-point, away from Γ, VASP relaxed 15 defect structures with PBEsol, and then, with r²SCAN, the best at each charge that the defect held. A relaxation stops, often at its first step in the second functional, once it is predicted to gain under 4 meV more in the first or 8 meV in the second, and that gain is counted. One that runs out of steps may have up to 50 meV left. The size correction (after Kumagai and Oba) uses a static permittivity of 12.8.", "VASP then relaxed the perfect cell and six of the defect's structures in HSE06, on the same lattice. The perfect cell's atoms moved by up to 0.01 Å, which gained 0.01 eV, and the defect's structures were given the same moves beforehand. The valence-band top is the perfect cell's highest level, moved by r²SCAN's step from its k-point to the true top, and the gap of 5.7 eV is HSE06's by our DFT code.", "With r²SCAN, VASP also relaxed the states that are stable or nearly so in a larger supercell, of 160 atoms whose images lie 15.0 Å apart, and corrected them likewise. That changed their energies by 0.00 eV at +3, −0.02 eV at +2, +0.08 eV at +1, +0.02 eV at 0 and −0.05 eV at −1. HSE06 wasn't run in that cell, and its energies at those charges are given the same changes.", "As the Fermi level rises through the gap, the defect's charge goes from +3 to +2, then +1, then 0, then −1. (+3/+2) lies 4.25 eV above the valence-band top and 1.40 eV below the conduction-band bottom. (+2/+1) lies 4.73 eV above the valence-band top and 0.92 eV below the conduction-band bottom. (+1/0) lies 4.78 eV above the valence-band top and 0.88 eV below the conduction-band bottom. (0/−1) lies 5.07 eV above the valence-band top and 0.58 eV below the conduction-band bottom.", "Counting from the valence-band top, the study from r²SCAN's energies, in the same gap, has (+3/+2) at 3.99 eV; (+2/0) unsettled at 4.80 eV; (0/−1) at 5.18 eV. That study's energy at a charge of +2 isn't plain r²SCAN's, whose self-interaction tends to spread a carrier. The trapped electron's energy is taken from its orbital, as calculated in the same structure without that carrier. Not all of that study's levels are settled.", "At a charge of +3, it has 4 O at 1.75 to 1.78 Å. At a charge of +2, with one unpaired electron and 68% of the atoms' spin on three Y, it has 4 O at 1.74 to 1.78 Å, and 2 O atoms have moved 0.6 to 0.7 Å towards it. At a charge of +1, it has 3 O at 1.85 Å, and one Y atom has moved 0.9 Å away from it. At a charge of 0, with one unpaired electron and 47% of the atoms' spin on one Y, it has 3 O at 1.86 Å, and one Y atom has moved 0.9 Å away from it. At a charge of −1, it has 2 O at 1.82 Å.", "The defect's own relaxation in HSE06 gained 0.02 eV at +3, 0.01 eV at +2, 0.01 eV at +1, 0.01 eV at 0 and 0.02 eV at −1. With self-interaction taken out, the study in r²SCAN traps an electron 1.66 eV from the conduction-band bottom, at a charge of +2. Methods can differ by half an eV or more on such a carrier, even on one structure.", "At a charge of +2 the defect can capture a hole from the valence-band top, which frees 4.25 eV. The atoms then move, by 2.8 amu^½ Å in mass-weighted distance, and give 1.10 eV to phonons, so the emission peaks at 3.15 eV. Of that relaxation, 0.23 eV is the correction for the cell's size, mostly for the ions' polarisation beyond it. The motion and its forces are only those within the cell. By the forces that set off that motion, the phonons' mean energy is 52 meV, and so the Huang–Rhys factor is 21. That makes the band 0.56 eV wide at half its height in the cold, and 0.64 eV at 300 K. The two states' parabolas cross 2.3 eV up, which is the classical barrier to capture without light. Any error in HSE06's gap passes into these energies. Stiff modes rule the phonons' mean energy, so the Huang–Rhys factor is a lower bound. In our one test, HSE06 put the emission of C in GaN 0.6 eV too low.", "The charge +1 is stable by only 0.02 eV, which is within this method's error, so it may not be stable at all. In the study in r²SCAN, the last electron at a charge of −1 is bound hardly more deeply, if at all, than one that traps itself in the perfect crystal, which gains perhaps 0.41 eV with its self-interaction avoided. So it may belong or pass to the host, and that charge may not be stable. HSE06 often makes so wide a gap too narrow, by a few tenths of an eV or, in the widest, by over 2 eV, so levels may lie further from one edge or both than is given, and one just inside the true gap may be missed.", "The functionals r²SCAN and HSE06 agree that this defect can turn positive (a donor level), but not on whether it can also turn negative (an acceptor level): in r²SCAN it is stable at a charge of +3 and +2; in HSE06 at +3, +2, +1, 0 and −1. A level counts here however deep it is, and needn't dope the crystal. In r²SCAN a state at a disputed charge isn't counted, so that difference may not be real. Further charges may be stable in r²SCAN. No level has a value in two of them. These results aren't independent: the hybrid starts from r²SCAN's structures and spins and tries no other charge, and r²SCAN takes HSE06's band edges. The defect wasn't calculated in DD-RSH-CAM.", "Across a series of dopants between the atoms in this crystal, r²SCAN and HSE06 agree on the trend of the levels that both give as values. Among 8 dopants, 32 pairs of those levels have the same charges and lie at least 5% of the gap apart in some functional, and both put 32 of these pairs in the same order. That leaves out any level that one of them doesn't settle, on which they may agree less. On whether a dopant can turn positive, negative, both or neither anywhere in the gap, they agree for 6 of the 7 whose stable charges both give. DD-RSH-CAM has too few of those levels to be compared.", "The remaining notes are on the crystal's structure and ground state.", "Only estimates put some other structures of this formula higher, so one may still be lower. They rest partly on a stored DFT result in ABINIT's r²SCAN, shifted by a fit to the scale of our DFT code's r²SCAN, and partly on structures that a learned potential relaxed, and DFT didn't."]}, "run_times": {"this_property": ["Our DFT code, r²SCAN single point (40 atoms, 3×3×3 k-mesh): 11 s on 4 vCPUs (Intel Xeon 6975P-C).", "Our DFT code, HSE06 single point with band energies (40 atoms, 2×2×2 k-mesh, bands at 2 k-points): 1.7 min on 16 vCPUs (AMD EPYC).", "Our DFT code, r²SCAN single point with band energies (40 atoms, 32 k-points, bands at 4 k-points): 79 s on 4 vCPUs (AMD EPYC 7R43).", "Our DFT code, r²SCAN DFPT Γ-point phonons, permittivity and Born charges with their ground state (40 atoms, 3×3×3 k-mesh, further k-points of its own for the field's response): 6 s on one H100 GPU.", "pydefect, finite-size charge corrections, 33 runs: 2 to 5 s each on 4 vCPUs (AMD EPYC), summing to 86 s.", "Its runs, timed or not, include those on the perfect crystal, and the semilocal search for the defect's structures."]}}